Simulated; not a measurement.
{"formula": "CaAlSiH", "space_group": "P3m1", "property": "surface energy and band edges", "of": {"face": "(1 0 -1 1)", "terminations": ["half a plane of H, with Al at 1.04 Å beneath it as cut", "half a plane of H, with Si at 0.54 Å beneath it as cut"]}, "method": {"name": "r²SCAN on a slab", "program": "dft"}, "notes": ["Those differ slightly, which adds to the error of any difference between the runs, and can by itself fail a check.", "The cut leaves half of one plane on each side, and a face that ends in a whole plane can have very different values.", "The cut breaks 8.2 Ca–Si (3.14 Å), 6.1 Ca–H (2.42 Å), 4.1 Al–Si (2.44 Å) and 2.0 Al–H (1.73 Å) bonds per nm², besides 8.2 Ca–Al (3.22 Å) contacts, for the two new faces together.", "The slab's two sides differ, so its energy and stress are their means, and any pair of numbers is in the order of the terminations.", "The slab is bare and stoichiometric. A learned potential (PET-OMat) chose its cut."], "caution": "Some of these results are doubtful; see the notes after them.", "values": {"mean_surface_energy_J_per_m2": null, "ionisation_energy_eV": null, "electron_affinity_eV": null}, "structure": {"cell": {"a": 4.126, "c": 4.732}, "sites": [["Ca", "1a", 0, 0, 0], ["Al", "1b", "1/3", "2/3", 0.4578], ["Si", "1c", "2/3", "1/3", 0.5671], ["H", "1b", "1/3", "2/3", 0.0916]], "relaxed_in": "r²SCAN", "starting_structure": "a calculated one from the Materials Project", "slab": {"atoms": 64, "thickness_A": 22.8, "surface_cell": {"a": 4.13, "b": 11.86, "gamma": 90.0}}}, "ground_state": {"method": "r²SCAN", "program": "dft", "energy_above_hull_meV_per_atom": 5, "magnetic_order": "none"}, "notes_on_the_results": {"notes": ["As cut, the slab has an electric field inside, from a polar cut or from charge that passes between its sides, and it wasn't relaxed. Another termination of this face needn't have one. Such a field tilts a slab's levels, and makes its energy depend on its thickness. So its figures are unreliable, and none is given as a value.", "The remaining notes are on the crystal's structure and ground state.", "At its size, the gap in r²SCAN is typically 20 to 40% too narrow, by our tests, and can be under half the real one."], "on_the_method": {"known_error": "None applies, since it gives no value."}}, "run_times": {"this_property": ["The learned potential PET-OMat, first guess at the structure, which DFT may not use (4 atoms): 9 s on 4 vCPUs (Intel Xeon).", "The learned potential PET-OMat, screening and relaxations of candidate slabs, 5 runs (at most 128 atoms): from 48 s (1 face) to 3.4 min (13 faces) on 16 vCPUs (AMD EPYC), summing to 7.7 min.", "r²SCAN single point, 14 runs: from 14 s (16 atoms, 16 k-points, cell with vacuum) to 2.3 min (4 atoms, 4,508 k-points) on 4 vCPUs (Intel Xeon), summing to 9.8 min.", "r²SCAN single point, 18 runs: from 12 s (20 atoms, 196 k-points, cell with vacuum) to 3.0 min (64 atoms, 70 k-points, cell with vacuum) on 16 vCPUs, summing to 16 min.", "r²SCAN single point, 3 runs: from 3 s (4 atoms, 392 k-points) to 32 s (4 atoms, 3,234 k-points) on 4 vCPUs, summing to 47 s.", "r²SCAN single point, 2 runs (40 atoms, cell with vacuum): 65 s (28 k-points) and 1.9 min (112 k-points) on 16 vCPUs (Intel Xeon).", "r²SCAN relaxation in a fixed cell, 8 runs (cell with vacuum): from 11 s (16 atoms, 30 k-points, 5 steps) to 62 s (40 atoms, 45 k-points, 5 steps) on 16 vCPUs, summing to 3.6 min.", "r²SCAN single point with band energies, 2 runs (cell with vacuum): 14 s (24 atoms, 42 k-points, bands at 33 k-points) and 4.0 min (40 atoms, 98 k-points, bands at 26 k-points) on 16 vCPUs.", "r²SCAN single point with band energies (4 atoms, 288 k-points, bands at 1 k-point): 7 s on 4 vCPUs (Intel Xeon).", "HSE06 single point with band energies (4 atoms, 288 k-points, bands at 1 k-point): 8 s on 16 vCPUs (AMD EPYC).", "HSE06 single point, 3 runs (cell with vacuum): from 28 s (16 atoms, 16 k-points) to 50 s (28 atoms, 15 k-points) on 16 vCPUs, summing to 2.1 min.", "Together these used 11 vCPU-hours.", "These runs were for 7 cuts of its faces together."]}}